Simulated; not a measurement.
{"material": "amorphous Hf₅₄Al₂₃Sr₂₃ oxynitride with 50% N", "nominal_atomic_percent": {"Al": 9.9, "Hf": 23.24, "N": 28.49, "O": 28.49, "Sr": 9.9}, "how_its_cells_were_made": "The learned potential PET-MAD-S 1.6 cooled 6 melts of about 101 atoms (starting temperature 4400 to 4500 K) at 98 to 99 K/ps, with its pressure corrected to DFT's, to 45% of their starting temperature, and then to 300 K in a few ps. VASP, in r²SCAN+rVV10 without spin, then relaxed each glass's atoms and volume at 0 K. Springs kept the hot anions from pairing. So fast a quench leaves more disorder than a real glass has, and the composition may really crystallise or unmix.", "cell": "Number 4 of 6. One cell's values scatter about the glass's.", "atoms_in_the_cell": {"Al": 10, "Hf": 23, "N": 28, "O": 28, "Sr": 9}, "structure": {"method": "A learned potential's quench, last relaxed in r²SCAN+rVV10 by our DFT code.", "cubic_cell_side_angstrom": 11.139, "positions_angstrom": {"Al": [[7.45, 0.45, 9.33], [6.88, 9.19, 0.61], [6.63, 2.6, 4.35], [6.4, 0.66, 6.13], [4.14, 4.64, 9.89], [6.46, 3.34, 9.78], [9.42, 4.78, 9.87], [7.26, 8.63, 9.15], [10.26, 5.67, 1.49], [1.67, 11.08, 0.32]], "Hf": [[0.65, 1.26, 2.74], [3.48, 1.91, 4.25], [10.61, 4.13, 3.9], [1.84, 9.85, 8.83], [7.63, 5.98, 4.28], [1.77, 0.49, 6.47], [7.13, 6.35, 0.53], [10.83, 1.54, 9.7], [9.45, 0.38, 4.63], [5.1, 4.3, 1.97], [4.46, 7.36, 9.36], [1.28, 5.24, 9.38], [9.97, 10.34, 7.4], [2.29, 4.62, 3.17], [7.39, 8.6, 6.05], [4.79, 9.88, 7.3], [3.21, 1.84, 8.91], [7.05, 6.02, 8.07], [5.79, 9.82, 3.54], [1.51, 3.14, 0.55], [1.21, 3.91, 6.16], [2.63, 9.87, 3.72], [4.83, 6.92, 3.46]], "N": [[4.18, 8.75, 2.96], [10.88, 3.57, 9.83], [7.86, 4.26, 8.88], [0.46, 4.4, 1.91], [5.12, 5.57, 8.51], [2.53, 3.57, 9.91], [0.41, 1.37, 0.59], [3.6, 5.78, 2.19], [9.1, 9.73, 5.51], [2.9, 6.2, 10.18], [6.76, 7.92, 4.11], [5.59, 4.35, 0.0], [2.73, 2.58, 2.09], [5.76, 7.98, 10.89], [6.27, 0.25, 7.93], [2.65, 2.36, 6.43], [1.14, 5.35, 4.71], [1.09, 0.87, 8.47], [8.85, 5.1, 0.48], [9.22, 0.71, 8.79], [0.47, 9.18, 7.51], [6.42, 5.73, 2.47], [7.78, 1.41, 5.14], [5.93, 10.11, 5.55], [8.02, 6.54, 6.25], [3.37, 8.62, 8.27], [1.14, 9.55, 10.67], [6.11, 8.22, 7.81]], "O": [[1.58, 5.4, 7.45], [5.27, 1.95, 5.38], [1.32, 8.48, 3.91], [7.01, 1.77, 10.5], [8.13, 8.03, 1.15], [1.81, 0.58, 4.35], [6.3, 2.65, 2.6], [4.27, 6.4, 5.23], [1.18, 2.89, 4.18], [10.43, 10.9, 2.99], [3.33, 0.08, 7.9], [6.95, 4.21, 4.99], [4.93, 2.9, 8.91], [10.55, 6.16, 9.3], [8.74, 8.89, 8.1], [1.96, 10.79, 2.01], [9.95, 2.29, 3.28], [10.76, 0.76, 6.07], [10.37, 3.89, 5.94], [4.4, 0.31, 3.42], [6.6, 10.45, 1.79], [7.52, 10.02, 10.27], [4.04, 3.82, 3.99], [9.44, 5.74, 3.31], [3.08, 0.73, 10.61], [11.01, 7.2, 1.27], [3.05, 10.02, 5.76], [7.88, 6.97, 9.64]], "Sr": [[10.16, 8.48, 3.15], [8.45, 2.62, 1.24], [10.07, 8.32, 10.51], [4.69, 4.26, 6.38], [2.27, 7.71, 1.07], [4.93, 1.0, 1.06], [2.33, 7.52, 6.08], [10.36, 6.93, 7.01], [8.74, 2.72, 7.13]]}}, "density": {"method": "The volume that VASP's r²SCAN+rVV10 gave after the learned potential's quench.", "known_error": "It was 4% from the measured density (root mean square) in 45 oxide glasses and dense films.", "g_per_cm3": 7.21}, "thermal_conductivity": {"method": "Calculated by the harmonic theory of Allen and Feldman, in r²SCAN+rVV10 without spin, by our plane-wave PAW DFT code. That relaxed the cell's atoms again at its volume, to 0.003 eV/Å, and found its force constants by perturbation theory, at 500 eV and Γ. They were interpolated to 4×4×4 wavevectors, with the long-ranged forces of the Born charges. A mode's diffusivity sums its couplings to the others by the heat flux, and we gave that sum's delta function a Gaussian's standard deviation of 1.1 meV, which is four spacings of the lower half of the modes. The modes have Bose–Einstein statistics, and the structure is frozen at every temperature. Anharmonicity, the long free paths of sound waves, any electrons' heat and a film's interfaces are left out.", "known_error": "It usually reads low, and it failed its check on films. For about 55 bulk oxide glasses at room temperature, it gave a median 0.8 of the measured value, and 0.65 to 1.1 for eight in ten. About a quarter of those were measured as diffusivities, which we multiplied by our own heat capacities. For 19 oxide and nitride films the median was 0.8 too, but that range was 0.5 to 1.6, and it predicted the changes between one laboratory's films no better than assuming none. In–Zn and In–Ga–Zn oxides read 0.45 to 0.75, and no oxide of Hf or Zr could be checked. Other temperatures are nearly unchecked, and the cold values can be much lower still, as Si₃N₄'s was at 100 K.", "at_300_k_w_per_m_k": 0.633, "along_x_y_and_z_at_300_k_w_per_m_k": [0.639, 0.621, 0.639], "by_temperature_w_per_m_k": {"100 K": 0.337, "150 K": 0.442, "200 K": 0.524, "250 K": 0.586, "300 K": 0.633, "400 K": 0.694, "500 K": 0.728, "600 K": 0.749}}, "dielectric_response": {"method": "Perturbation theory in r²SCAN+rVV10 by our DFT code, on a shifted 2×2×2 mesh, with the ions' part from the harmonic modes at Γ. One soft mode can dominate that part in a cell.", "known_error": "These weren't themselves checked against measurements. In 356 oxide cells both constants were a median 2% above those of a method in VASP, whose static constant erred by about 25% against measured oxides. That one was 1.6 to 1.8 times too high for five of nine films with much La or Zr, and only 0.4 to 0.6 of the four highest measured constants, those of Nb₂O₅, SrTa₂O₆, LaLuO₃ and a bismuth borate.", "electronic_dielectric_constant": 4.81, "static_dielectric_constant": 18.0, "mean_born_charges_e": {"Al": 2.72, "Hf": 4.22, "N": -2.9, "O": -2.39, "Sr": 2.66}}, "run_times": ["r²SCAN+rVV10 relaxation, perturbation theory with a field and Allen–Feldman sums in our DFT code (98 atoms): 754 s on 16 vCPUs (AMD EPYC)."]}